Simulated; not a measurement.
{"formula": "VNiGa", "space_group": "I4mm", "property": "band gap", "method": {"name": "HSE06, without phonons or spin–orbit coupling", "program": "dft", "known_error": "In our tests HSE06 closed several narrow gaps, of up to 0.3 eV, and an optical one of 0.75 eV. A zero can also be false where the real crystal has a lower symmetry."}, "notes": ["The remaining notes are on the crystal's structure and ground state.", "r²SCAN can give a metal moments that are too large, or that the real one lacks, and can choose the wrong order."], "caution": "The crystal's structure or ground state is in some doubt; see the notes after the results.", "structure": {"cell": {"a": 2.693, "c": 10.42}, "sites": [["V", "2a", 0, 0, 0], ["Ni", "2a", 0, 0, 0.3356], ["Ga", "2a", 0, 0, 0.6824]], "relaxed_in": "r²SCAN", "starting_structure": "a calculated one from the Alexandria database"}, "values": {"band_gap_eV": 0.0}, "ground_state": {"method": "r²SCAN", "program": "dft", "energy_above_hull_meV_per_atom": 59, "band_gap_eV": 0.0, "magnetic_order": "antiferromagnetic"}, "notes_on_the_results": {"notes": ["The remaining notes are on the crystal's structure and ground state.", "The crystal lies 59 meV per atom above another structure of this formula, one from Alexandria in space group P6_3/mmc.", "In its magnetic order, a distortion strains the crystal by up to 0.6%, which is averaged out in the structure that is given."]}, "run_times": {"this_property": ["HSE06 single point with band energies (6 atoms, 256 k-points, bands at 8 k-points, spin-polarised): 22 min on 16 vCPUs (AMD EPYC).", "HSE06 single point (6 atoms, 256 k-points, spin-polarised): 11 min on 16 vCPUs (AMD EPYC).", "Together these used 8.8 vCPU-hours."]}}